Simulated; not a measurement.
{"formula": "Rh2Ir3Pt2", "space_group": "Cmmm", "property": "electric field gradients and quadrupole couplings", "method": {"name": "r²SCAN", "program": "dft", "known_error": "These runs use's own PAW data, which differ from the ground state's."}, "notes": ["The gradients are for atoms at rest. Vzz is the tensor's principal value of largest size. A coupling is the size of eQVzz/h, for the isotope's tabulated quadrupole moment Q (Stone, IAEA, INDC(NDS)-0833, 2021). A site's number counts its element's sites in the structure's order.", "Spin–orbit coupling is left out, which can move the gradients at and beside Ir and Pt. In our tests it moved some heavy elements' by next to nothing, and Bi's in Bi₂Se₃ by over half.", "We haven't compared a gradient at Pt with measurement, so the known error doesn't cover it."], "caution": "Some of these results are doubtful; see the notes after them.", "structure": {"cell": {"a": 3.867, "b": 19.635, "c": 2.707}, "sites": [["Rh", "4i", 0, 0.1354, 0], ["Ir", "2a", 0, 0, 0], ["Ir", "4j", 0, 0.432, 0.5], ["Pt", "4j", 0, 0.2948, 0.5]], "relaxed_in": "r²SCAN", "starting_structure": "a calculated one from the Alexandria database"}, "values": {"sites": {"Rh": {"Vzz_1e21_V_per_m2": 2.02, "asymmetry": 0.41}, "Ir1": {"Vzz_1e21_V_per_m2": 4.82, "asymmetry": 0.53, "Vzz_axis": "along b (towards a neighbouring Rh)", "isotope": "191Ir", "quadrupole_coupling_size_MHz": 95.1, "highest_NQR_line_MHz": 49.7}, "Ir2": {"Vzz_1e21_V_per_m2": 1.65, "asymmetry": 0.89, "Vzz_axis": "along b (along its bonds to Ir and Pt)", "isotope": "191Ir", "quadrupole_coupling_size_MHz": 32.5, "highest_NQR_line_MHz": 18.3}, "Pt": {"Vzz_1e21_V_per_m2": 2.07, "asymmetry": 0.6}}}, "ground_state": {"method": "r²SCAN", "program": "dft", "energy_above_hull_meV_per_atom": 70, "magnetic_order": "none"}, "notes_on_the_results": {"notes": ["By Löwdin's projections in the DFT code, Ir1's d orbitals hold 7.81 electrons, and dxy + dx²−y² − (dxz + dyz)/2 − dz² is +0.05, with z along the axis of Vzz; Ir2's d orbitals hold 7.84 electrons, and dxy + dx²−y² − (dxz + dyz)/2 − dz² is +0.04, with z along the axis of Vzz. These counts move charge from anions to cations, so they compare only between sites with like neighbours, and to about 0.03 electron. A positive imbalance makes Vzz more positive, but uneven p orbitals, which aren't counted, often outweigh it.", "The gradient at Pt is what is left of large parts that cancel.", "The gradient at Ir1 and Ir2 is less sure than the known error says.", "At Rh and Pt, a coarser mesh of k-points may change the gradient by up to a quarter, or by 0.04 × 10²¹ V/m² where it is small.", "Where the asymmetry is near 1, Vzz's sign and axis say little."]}, "run_times": {"this_property": ["r²SCAN single point with electric field gradients (7 atoms, 3,780 k-points): 52 s on 4 vCPUs (Intel Xeon).", "r²SCAN single point with electric field gradients on a coarser k-mesh as a check (7 atoms, 2,052 k-points): 87 s on 4 vCPUs (Intel Xeon).", "r²SCAN single point (7 atoms, 880 k-points): 34 s on 4 vCPUs (Intel Xeon).", "Together these used 12 vCPU-minutes."]}}